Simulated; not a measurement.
{"formula": "AgInTeSe", "space_group": "Cc", "property": "point defect", "of": {"defect": "Sn on In's site"}, "method": {"name": "HSE06 supercell at one k-point, with the atoms held where r²SCAN+rVV10 left them after a search in PBEsol, and corrected for its size", "program": "VASP 6.6.1, with our DFT code for the band gap and the permittivities, and pydefect 0.10.1 for the correction"}, "notes": ["Charges from +1 to −1 were calculated, in a supercell of 48 atoms whose images lie 11.7 Å apart. There, at one mean-value k-point, away from Γ, VASP relaxed eleven defect structures with PBEsol, and then, with r²SCAN+rVV10, the best at each charge that the defect held. A relaxation stops, often at its first step in the second functional, once it is predicted to gain under 4 meV more in the first or 8 meV in the second, and that gain is counted. One that runs out of steps may have up to 50 meV left. The size correction (after Kumagai and Oba) uses a static permittivity of 10.3 to 11.2 by axis, from our DFT code's perturbation theory with r²SCAN. That functional gives this crystal a direct gap of only 0.48 eV, so the permittivity is a rough one, from a coarse k-mesh that avoids the points of high symmetry.", "Only the nearest neighbours are listed, so longer bonds may be left out.", "The remaining notes are on the crystal's structure and ground state.", "r²SCAN+rVV10 puts Cu's and Ag's filled d levels too high, so such a compound's gap is typically 0.6 to 1.1 eV too narrow, and can close.", "With spin–orbit coupling a gap in r²SCAN+rVV10 is usually too narrow, so it needn't be nearer the real one than the gap without."], "caution": "Some of these results are doubtful; see the notes after them.", "structure": {"cell": {"a": 8.888, "b": 8.899, "c": 7.527, "beta": 125.23}, "sites": [["Ag", "4a", 0, 0.1396, 0], ["In", "4a", 0.0198, 0.383, 0.4984], ["Te", "4a", 0.135, 0.1214, 0.7482], ["Se", "4a", 0.1362, 0.3796, 0.2495]], "relaxed_in": "r²SCAN+rVV10", "starting_structure": "a calculated one from the Open Quantum Materials Database"}, "values": {"host_band_gap_eV": 0.92, "stable_charges": [1, 0], "further_charges_may_be_stable": true, "transition_levels": [{"charges": "+1/0", "above_valence_band_eV": null, "below_conduction_band_eV": null}]}, "ground_state": {"method": "r²SCAN+rVV10", "program": "our DFT code", "energy_above_hull_meV_per_atom": 7, "magnetic_order": "none"}, "notes_on_the_results": {"notes": ["VASP then ran HSE06 on three of the defect's structures and on the perfect cell, with the atoms held. Those are the states that were stable in r²SCAN or might become so, and the hybrid hasn't tested any other charge. The valence-band top is the perfect cell's highest level, moved by r²SCAN's step from its k-point to the true top, and the gap of 0.9 eV is HSE06's by our DFT code. These values leave out spin–orbit coupling, which narrows the ground state's gap by 0.10 eV.", "As the Fermi level rises through the gap, the defect's charge goes from +1 to 0. (+1/0) isn't settled: at a charge of 0, the search for a trapped electron found only one that has at most a quarter of its orbital on any one atom, and whose depth this method can't give. It isn't known whether the defect can turn negative.", "Counting from the valence-band top, the study from r²SCAN+rVV10's energies, in the same gap, has (+1/0) at 0.90 eV.", "At a charge of +1, it has 2 Se at 2.60 Å and 2 Te at 2.78 Å, where In had 2 Se at 2.61 Å and 2 Te at 2.79 Å.", "These further numbers aren't settled. By HSE06's own states, at +1, 0 and −1, (+1/0) lies 0.09 eV inside the conduction band."], "on_the_method": {"known_error": "Twenty donors' levels were 0.13 eV from measured ones on average, but the eight deeper than 0.1 eV were 0.3 off and the worst 1.2."}}, "run_times": {"this_property": ["Our DFT code, r²SCAN single point, 2 runs (8 atoms): 12 s (36 k-points) and 30 s (180 k-points) on 4 vCPUs (AMD EPYC).", "Our DFT code, r²SCAN single point with band energies (8 atoms, 100 k-points, bands at 146 k-points): 18 s on 16 vCPUs (AMD EPYC).", "Our DFT code, r²SCAN single point with band energies (8 atoms, 100 k-points, bands at 5 k-points): 19 s on 4 vCPUs (AMD EPYC).", "Our DFT code, HSE06 single point with band energies (8 atoms, 75 k-points, bands at 1 k-point): 2.7 min on 16 vCPUs (AMD EPYC).", "Our DFT code, HSE06 single point (8 atoms, 75 k-points): 2.3 min on 16 vCPUs (AMD EPYC).", "Our DFT code, r²SCAN single point with band energies (8 atoms, 75 k-points, bands at 4 k-points): 14 s on 4 vCPUs (AMD EPYC).", "Our DFT code, r²SCAN DFPT permittivity and Born charges with their ground state (8 atoms, 32 k-points): 2.3 min on 16 vCPUs (AMD EPYC).", "Our DFT code, r²SCAN DFPT Γ-point phonons with their ground state (8 atoms, 32 k-points): 12 min on 16 vCPUs (AMD EPYC).", "pydefect, finite-size charge corrections, 18 runs: 2 s each on 4 vCPUs (AMD EPYC), summing to 36 s.", "Its runs, timed or not, include those on the perfect crystal, and the semilocal search for the defect's structures."]}}